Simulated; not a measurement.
{"material": "amorphous SiO₂/largely crystalline HfO₂ with an oxide layer of 50% P and 50% Y", "family": "dipole layers between amorphous silica and largely crystalline hafnia", "design": {"dopant": "P", "codopant": "Y", "share": 50}, "added_cations_1e14_per_cm2": {"P": 3.63, "Y": 3.63}, "method": "Learned potentials made this structure. NEP89 quenched the two films, and PET-MAD relaxed them, and then, with every mass set to 25 u, melted the middle of the stack at 5000 K, held it at 3200 K for 4.5 ps, cooled it to 1400 K in 9 ps and then to 100 K, and relaxed it. r²SCAN at 500 eV (PAW, Γ point, dipole correction) then relaxed it for up to 12 steps, towards 0.12 eV/Å. Atoms tagged 0 stayed where the potentials put them, and those tagged 2 moved as one body. A threshold shift is the vacuum step of a blank, which is the same stack with a layer of HfO₂, less this stack's. In trials with P alone, no chain of bonds joined the silica to the hafnia in 3 of 16 cells. The shift of such a cell is that of two separate faces with the oxide between them, and not of a bonded gate stack.", "check_against_measurements": "This method missed its check: for six elements, differences between mean shifts were 0.32 V off, where 0.25 was allowed and predicting no change gives 0.44. That supports a large change's direction, and not its size. The other quantities are unchecked. No measured shift was compared for P. Measured with Y alone, in other stacks: −0.14 V for 0.1 nm of its oxide, and −0.22 V for 0.7 nm (Zheng et al., IEEE Transactions on Electron Devices, 2022).", "limits": "There is no silicon channel, gate metal or fixed charge, and the layer was put at the interface by hand. The potentials have no explicit long-range electrostatics. PET-MAD's energies favour large dipoles more than r²SCAN's do, so it probably exaggerates differences between layers. The slab's free faces can set its gap.", "note": "This is one small glass. Its step scatters by about 0.8 V from glass to glass, so only the mean of many is a prediction. A state's shares are as the DFT code divides it among the atoms, and another division would give other shares.", "caution": "Some of these results are doubtful; see the notes after them.", "zero_of_the_shifts": "The blank only adds HfO₂ to HfO₂, which should shift nothing, yet its vacuum step lies 0.26 ± 0.05 V from that of the stack with no layer, for an unknown cause. So the zero of these shifts is unsure by about that much, and those from the blank were mostly more negative than the measured ones.", "threshold_shift_of_all_cells_V": {"mean": -0.352, "standard_error": 0.103, "cells": 126, "mean_from_the_stack_with_no_layer": -0.091}, "left_out_of_the_mean_because": "the gap was under 0.2 eV", "r2SCAN": {"vacuum_step_hafnia_less_silica_eV": -1.2, "slab_gap_eV": 0.012, "highest_filled_state_shares": {"O": 0.91, "Si": 0.04, "Hf": 0.0, "Y": 0.0, "P": 0.04}, "lowest_empty_state_shares": {"O": 0.53, "Si": 0.01, "Hf": 0.02, "Y": 0.0, "P": 0.45}, "threshold_shift_V": -0.641, "largest_force_left_eV_per_angstrom": 0.046, "dopants": {"P": {"effective_coordination_number": 3.61, "oxygen_bond_angstrom": 1.535, "share_of_its_oxygens_on_Si": 0.07, "share_of_its_oxygens_on_Hf": 0.57}, "Y": {"effective_coordination_number": 4.79, "oxygen_bond_angstrom": 2.225, "share_of_its_oxygens_on_Si": 0.25, "share_of_its_oxygens_on_Hf": 0.56}}, "Si_O_Si_bridges": 45, "oxygens_on_one_Si": 6, "O_O_bonds": 0}, "structure_from_the_learned_potentials": {"cell_angstrom": [10.5, 10.5, 30.0], "elements": "O Si O Si O O Si Si O Si O Si O O O O Si O O O O Si Si O O O Si O O O O O Si O O O O Si O O O O Si O O Si Si Si O O O Si O O Si O O O O O O Si Si O O O O O Si Si Si Si O Hf O O Hf O O O Hf Hf O O O Hf O Hf O Hf O O Hf O O O O Hf O O O O O Hf Hf O O Hf Hf O O Hf Hf O Hf O O Hf O O O O O O O O Hf O Hf O Hf O O O O O O Hf O O O Hf Hf Hf O O O Y P Y O O O O O Y P O O Y O O P O O P O O", "tags": "001110000111110001010111100110010101011101101011111100110110000000000011112222222112121111212222121111112121222222222121111222211122121211112111111111111111111111111111", "positions_angstrom": [[10.264, 2.8, 5.459], [2.263, 7.018, 7.004], [4.779, 5.815, 12.825], [5.504, 1.362, 11.437], [3.869, 9.05, 9.906], [3.798, 2.827, 8.249], [10.419, 5.594, 7.499], [8.931, 3.667, 5.968], [3.517, 6.931, 6.001], [6.079, 6.375, 13.585], [4.214, 1.751, 10.534], [3.558, 3.035, 9.838], [8.407, 4.272, 11.493], [6.175, 8.005, 10.112], [2.628, 7.058, 8.584], [5.298, 7.05, 7.825], [6.586, 6.3, 8.417], [5.197, 1.295, 12.998], [7.691, 7.498, 8.482], [9.004, 6.658, 10.632], [1.378, 5.684, 6.821], [9.888, 2.055, 13.504], [1.531, 0.34, 12.486], [9.091, 2.36, 9.88], [0.804, 0.202, 11.046], [4.754, 1.205, 6.307], [3.985, 2.627, 6.644], [5.937, 10.399, 10.924], [0.341, 3.149, 12.715], [5.816, 10.239, 8.278], [1.142, 0.468, 6.09], [8.424, 8.845, 14.961], [9.658, 3.0, 8.53], [2.329, 9.642, 13.204], [2.437, 2.69, 6.096], [2.634, 4.442, 12.519], [10.167, 6.987, 8.276], [7.785, 5.708, 11.11], [4.241, 4.39, 10.456], [7.283, 1.117, 17.586], [7.506, 3.908, 5.182], [1.389, 8.296, 10.489], [5.495, 9.391, 9.743], [3.308, 9.922, 7.4], [8.679, 1.817, 12.46], [5.055, 7.336, 6.237], [0.528, 9.542, 9.952], [9.069, 7.583, 9.322], [6.75, 5.511, 9.864], [6.644, 2.426, 10.994], [9.482, 9.082, 9.78], [3.744, 5.324, 11.703], [1.452, 8.335, 6.496], [1.031, 9.946, 8.496], [2.848, 7.797, 10.003], [1.998, 3.096, 10.397], [5.306, 8.948, 6.014], [3.206, 6.691, 11.091], [7.268, 6.286, 12.523], [5.923, 6.235, 5.372], [10.247, 4.506, 8.682], [1.723, 9.815, 7.074], [6.281, 4.722, 5.943], [6.855, 5.044, 7.432], [4.933, 3.802, 6.015], [8.547, 2.899, 7.351], [9.44, 5.187, 6.278], [0.447, 2.175, 7.944], [0.943, 2.064, 6.375], [4.836, 10.209, 6.972], [1.809, 3.137, 12.036], [8.203, 2.71, 11.202], [2.286, 0.065, 18.98], [9.446, 6.728, 20.651], [0.641, 6.41, 24.755], [0.636, 8.852, 24.816], [9.391, 2.464, 24.394], [2.387, 6.459, 22.796], [4.136, 6.409, 24.753], [2.388, 1.212, 22.812], [2.387, 7.705, 24.385], [2.371, 6.531, 20.689], [7.549, 4.788, 17.339], [9.387, 9.184, 23.003], [5.794, 8.213, 19.232], [5.89, 2.464, 24.394], [3.983, 2.804, 21.039], [2.597, 1.471, 20.696], [3.866, 10.437, 21.13], [4.113, 9.316, 19.475], [5.884, 6.463, 22.795], [0.77, 7.838, 20.843], [0.64, 5.047, 23.278], [2.388, 3.93, 22.997], [7.639, 8.852, 24.818], [0.638, 3.609, 24.812], [7.679, 7.741, 20.879], [9.388, 7.708, 24.386], [2.886, 2.5, 18.855], [3.978, 7.81, 20.854], [4.817, 1.615, 17.074], [9.612, 0.185, 19.04], [0.637, 5.308, 21.159], [0.602, 3.978, 19.331], [4.138, 10.298, 23.294], [0.427, 0.289, 16.818], [9.391, 6.46, 22.799], [0.608, 9.308, 19.434], [7.639, 10.3, 23.296], [5.89, 3.934, 22.999], [7.639, 1.167, 24.771], [2.389, 2.462, 24.394], [0.638, 10.299, 23.295], [9.392, 3.93, 22.995], [7.642, 5.046, 23.276], [0.642, 1.165, 24.771], [4.136, 8.85, 24.814], [7.657, 4.3, 19.215], [4.139, 1.164, 24.77], [5.795, 5.445, 19.147], [4.144, 5.354, 21.118], [0.601, 2.848, 17.659], [7.876, 0.124, 21.097], [5.889, 9.188, 23.007], [7.642, 3.609, 24.809], [5.889, 1.216, 22.812], [5.887, 7.706, 24.385], [0.619, 10.49, 21.123], [5.974, 5.903, 16.889], [0.752, 2.54, 20.689], [4.138, 5.046, 23.277], [2.387, 9.185, 23.003], [7.622, 5.22, 21.065], [9.389, 1.211, 22.813], [9.512, 8.108, 19.074], [7.636, 6.412, 24.749], [8.918, 2.751, 19.394], [9.473, 1.293, 20.716], [9.521, 5.292, 19.176], [6.023, 2.77, 19.005], [4.138, 3.607, 24.81], [4.162, 3.984, 19.489], [2.126, 1.419, 17.23], [5.853, 6.792, 20.707], [2.406, 1.701, 12.566], [2.351, 5.059, 19.233], [6.165, 5.558, 14.966], [0.953, 9.586, 15.145], [3.032, 7.832, 17.272], [7.66, 9.369, 19.327], [1.893, 7.913, 16.268], [3.888, 9.097, 17.357], [6.18, 9.978, 15.438], [9.461, 2.327, 14.998], [6.757, 7.769, 16.525], [9.326, 1.753, 17.046], [4.395, 3.164, 15.991], [2.691, 0.299, 15.614], [6.056, 7.982, 14.08], [4.359, 10.391, 14.28], [0.255, 0.606, 13.537], [2.867, 2.941, 16.054], [6.968, 8.687, 15.269], [5.547, 0.292, 19.055], [4.694, 4.185, 17.164], [5.922, 1.461, 18.149], [2.355, 7.861, 18.766], [3.924, 6.625, 17.11]]}, "structure_after_r2SCAN": {"cell_angstrom": [10.5, 10.5, 30.0], "elements": "O Si O Si O O Si Si O Si O Si O O O O Si O O O O Si Si O O O Si O O O O O Si O O O O Si O O O O Si O O Si Si Si O O O Si O O Si O O O O O O Si Si O O O O O Si Si Si Si O Hf O O Hf O O O Hf Hf O O O Hf O Hf O Hf O O Hf O O O O Hf O O O O O Hf Hf O O Hf Hf O O Hf Hf O Hf O O Hf O O O O O O O O Hf O Hf O Hf O O O O O O Hf O O O Hf Hf Hf O O O Y P Y O O O O O Y P O O Y O O P O O P O O", "tags": "001110000111110001010111100110010101011101101011111100110110000000000011112222222112121111212222121111112121222222222121111222211122121211112111111111111111111111111111", "positions_angstrom": [[10.264, 2.8, 5.459], [2.263, 7.018, 7.004], [4.842, 5.872, 12.732], [5.466, 1.41, 11.447], [3.911, 9.02, 9.913], [3.798, 2.827, 8.249], [10.419, 5.594, 7.499], [8.931, 3.667, 5.968], [3.517, 6.931, 6.001], [6.138, 6.37, 13.529], [4.182, 1.777, 10.536], [3.545, 3.062, 9.821], [8.464, 4.247, 11.356], [6.312, 8.115, 10.116], [2.628, 7.058, 8.584], [5.298, 7.05, 7.825], [6.586, 6.3, 8.417], [5.143, 1.365, 13.013], [7.691, 7.498, 8.482], [9.01, 6.68, 10.626], [1.378, 5.684, 6.821], [9.874, 2.121, 13.448], [1.508, 0.4, 12.436], [9.083, 2.29, 9.844], [0.778, 0.263, 11.004], [4.754, 1.205, 6.307], [3.985, 2.627, 6.644], [5.881, 10.43, 10.961], [0.334, 3.211, 12.669], [5.816, 10.239, 8.278], [1.142, 0.468, 6.09], [8.568, 8.962, 14.792], [9.658, 3.0, 8.53], [2.28, 9.673, 13.126], [2.437, 2.69, 6.096], [2.677, 4.461, 12.517], [10.167, 6.987, 8.276], [7.825, 5.688, 11.08], [4.241, 4.419, 10.419], [7.383, 1.078, 17.505], [7.506, 3.908, 5.182], [1.394, 8.34, 10.494], [5.504, 9.444, 9.737], [3.308, 9.922, 7.4], [8.651, 1.846, 12.437], [5.055, 7.336, 6.237], [0.518, 9.57, 9.944], [9.083, 7.6, 9.316], [6.718, 5.571, 9.888], [6.62, 2.442, 10.974], [9.477, 9.099, 9.775], [3.759, 5.349, 11.669], [1.452, 8.335, 6.496], [1.031, 9.946, 8.496], [2.837, 7.808, 9.995], [1.989, 3.155, 10.376], [5.306, 8.948, 6.014], [3.169, 6.711, 11.1], [7.372, 6.168, 12.55], [5.923, 6.235, 5.372], [10.247, 4.506, 8.682], [1.723, 9.815, 7.074], [6.281, 4.722, 5.943], [6.855, 5.044, 7.432], [4.933, 3.802, 6.015], [8.547, 2.899, 7.351], [9.44, 5.187, 6.278], [0.447, 2.175, 7.944], [0.943, 2.064, 6.375], [4.836, 10.209, 6.972], [1.812, 3.186, 12.012], [8.192, 2.689, 11.141], [2.291, 0.142, 18.779], [9.477, 6.86, 20.476], [0.683, 6.507, 24.561], [0.678, 8.949, 24.622], [9.433, 2.561, 24.2], [2.429, 6.556, 22.602], [4.179, 6.506, 24.559], [2.43, 1.309, 22.618], [2.429, 7.802, 24.191], [2.409, 6.6, 20.515], [7.596, 4.957, 17.182], [9.43, 9.281, 22.809], [5.825, 8.33, 19.012], [5.932, 2.561, 24.2], [4.021, 2.896, 20.859], [2.673, 1.545, 20.504], [3.922, 10.51, 20.9], [4.114, 9.374, 19.259], [5.927, 6.56, 22.601], [0.816, 7.92, 20.61], [0.682, 5.144, 23.084], [2.43, 4.027, 22.803], [7.681, 8.949, 24.624], [0.681, 3.706, 24.618], [7.708, 7.861, 20.675], [9.43, 7.805, 24.192], [3.175, 2.479, 18.539], [4.0, 7.893, 20.641], [5.174, 1.88, 16.592], [9.645, 0.312, 18.864], [0.666, 5.384, 20.948], [0.592, 4.102, 19.173], [4.18, 10.395, 23.1], [0.421, 0.268, 16.706], [9.433, 6.557, 22.605], [0.616, 9.413, 19.23], [7.682, 10.397, 23.102], [5.932, 4.031, 22.805], [7.682, 1.264, 24.577], [2.431, 2.559, 24.2], [0.68, 10.396, 23.101], [9.434, 4.027, 22.801], [7.684, 5.143, 23.082], [0.684, 1.262, 24.577], [4.178, 8.947, 24.62], [7.731, 4.444, 19.045], [4.182, 1.261, 24.576], [5.832, 5.552, 18.969], [4.193, 5.451, 20.928], [0.725, 2.906, 17.504], [7.903, 0.251, 20.874], [5.932, 9.285, 22.813], [7.684, 3.706, 24.615], [5.931, 1.313, 22.618], [5.93, 7.803, 24.191], [0.643, 10.572, 20.926], [6.057, 6.133, 16.818], [0.846, 2.608, 20.437], [4.18, 5.143, 23.083], [2.429, 9.282, 22.809], [7.658, 5.344, 20.874], [9.431, 1.308, 22.619], [9.524, 8.223, 18.872], [7.679, 6.508, 24.555], [9.005, 2.892, 19.208], [9.527, 1.389, 20.55], [9.549, 5.442, 18.981], [6.123, 2.878, 18.757], [4.18, 3.704, 24.616], [4.213, 4.07, 19.336], [2.117, 1.412, 17.079], [5.889, 6.913, 20.541], [2.393, 1.746, 12.534], [2.401, 5.08, 19.057], [6.109, 5.586, 14.93], [0.81, 9.553, 14.996], [3.059, 7.914, 17.047], [7.711, 9.483, 19.127], [1.927, 7.963, 16.044], [3.914, 9.182, 17.099], [6.27, 10.043, 15.212], [9.462, 2.43, 14.938], [6.925, 7.905, 16.372], [9.405, 1.828, 16.969], [4.484, 3.239, 16.01], [2.656, 0.366, 15.474], [6.215, 7.991, 13.952], [4.316, 10.36, 14.199], [0.238, 0.678, 13.488], [3.043, 2.953, 15.744], [7.104, 8.783, 15.08], [5.353, 0.476, 18.681], [4.76, 4.319, 17.027], [6.036, 1.579, 17.941], [2.401, 7.946, 18.535], [3.974, 6.718, 16.907]]}, "notes_on_the_results": {"known_limit": "The melt's height was fixed by an assumed volume for each oxide, mostly near its crystal's, so the added thickness largely repeats that input, and says little about which volumes suit a glass. Also, the blank's own HfO₂ opens about two Si–O–Si bridges a cell, and leaves about four more oxygens on one Si, so a gain in bridges against the blank needn't mean that a layer makes any. "}, "run_times": ["melt and quench of 2 cells with the learned potential PET-MAD, 64 runs (168 atoms): 2,067 to 4,628 s each on 4 vCPUs (AMD EPYC, Intel Xeon).", "r²SCAN relaxation, 128 runs (168 atoms): 126 to 1,154 s each on 16 vCPUs (AMD EPYC, Intel Xeon).", "HSE06 single point, 4 runs (168 atoms): 426 to 1,003 s each on 16 vCPUs (AMD EPYC, Intel Xeon)."]}